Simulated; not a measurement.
{"property": "adsorption energy", "adsorbate": "iPrCpH", "adsorbate_name": "1-isopropylcyclopentadiene", "adsorbate_formula": "C8H12", "surface": "bare Cu(111)", "series": ["Adsorption of the cyclopentadienes on bare Cu(111), changing the alkyl groups", "Adsorption of iPrCpH on the metals, nitrides and oxides that meet in selective deposition, changing the surface"], "definition": "The energy of the slab with one adsorbate, less those of the relaxed clean slab and the free adsorbate, so that a negative one means binding. It has no zero-point, thermal or spin–orbit term.", "method": "Plane-wave PAW DFT, with a dipole correction and Gaussian smearing of 0.2 eV, extrapolated to none. r²SCAN+rVV10 relaxed the slabs at a cutoff of 570 eV with a shifted 2×2 mesh, and their energies are single points with a shifted 4×4 mesh. rev-vdW-DF2 and vdW-DF2 each relaxed the lowest structure and its references again, with no search of its own (so a looser form may be lower in it) and with the slab scaled to its own lattice, at 510 eV (570 for vdW-DF2). The free adsorbate is in a box, at Γ with 0.01 eV of smearing, relaxed from a conformer that the learned potential OrbMol chose. The DFT code's cutoffs are the middle of a smooth edge, and its single points have its search for lower electronic states. The slab's runs have no spin.", "slab": "The slab was cut from the bulk crystal, with 4 atomic layers. The lowest 2 are held at the bulk's places. Its cell has 64 Cu, and one adsorbate on one side, which is 1.14 per nm².", "search": "The learned potential PET-MAD with D3 and another learned potential proposed poses from 240 starts and 56 further moves. DFT took a few steps in 6 trials, and went on to relax 2. The search was for the whole molecule, and didn't look for its reactions, whose products may lie much lower. Starts were put in contact, so a barrier may lie between the gas and a structure here.", "known_errors": "Against 16 measured energies of NH₃ and small organic molecules on Cu, Ag, Au and Pt, r²SCAN+rVV10 failed our check. It missed them by 0.22 eV on average (31% of their mean), always binding too strongly, and changes between like cases by 0.22 eV (42%). The other methods' errors in the energies were 11% in rev-vdW-DF2, 34% in vdW-DF2 and 55% in RPBE (4 cases). Against the RPA on its own structures, on Cu, Ru, Mo and TiN, r²SCAN+rVV10 bound molecules more strongly by 0.42 eV on average (44%, in 38 cases), and atoms and radicals by 0.45 eV (12%, in 17). rev-vdW-DF2 did so by 21% and 13%. In 70 random cases, two searches that were at least as thorough as this one differed by over 0.05 eV in five (by up to 1.2 eV, or about 50%), and in a sixth only one of them found a minimum with the molecule whole. So a lower structure is missed in a few per cent or more. In 25 cases, 1.3 to 2 times the area moved the energy by 0.02 eV on average (1%), and 0.19 at most. On ten metallic faces two more held layers moved CO's and O's energies by 0.06 eV on average (2%), and by 0.13 at most.", "adsorption_energy_eV": {"r²SCAN+rVV10": -1.14, "rev-vdW-DF2": -0.86, "vdW-DF2": -0.63}, "agreement": "The 3 functionals agree on the sign. They span 0.51 eV, or 45% of r²SCAN+rVV10's value.", "log10_of_the_desorption_rate_per_s": {"about": "Only an estimate, which takes the binding energy for the barrier. Its prefactor of 1e16 per second is assumed, and could be off by two or three powers of ten. Each 0.1 eV of error in the energy is about another, and r²SCAN+rVV10 mostly binds too strongly, so the true rate is probably higher, and may lie outside the range. A reaction may come first.", "150 °C": {"r²SCAN+rVV10": 2, "range_over_the_functionals": [2, 8]}, "300 °C": {"r²SCAN+rVV10": 6, "range_over_the_functionals": [6, 10]}}, "in_r²SCAN+rVV10": {"geometry": {"about": "A bond here is a distance within 0.4 Å of the sum of two covalent radii, or 0.3 Å with H.", "binding": "2 of its C are each bonded to 1 Cu of the surface.", "bonds_to_the_surface": {"adsorbate C (which had bonds to 2 C and 1 H) to surface Cu": {"ang": [2.22, 2.39], "bond_index_ICOBI": [0.18, 0.11]}}, "height_of_its_lowest_C_over_the_outermost_Cu_ang": 2.31, "its_most_changed_bonds_free_and_adsorbed_ang": {"C–C": [[1.345, 1.389], [1.351, 1.366], [1.496, 1.507], [1.535, 1.529]], "C–H": [[1.1, 1.116], [1.097, 1.102], [1.091, 1.095], [1.097, 1.1]]}, "largest_move_in_the_slab_but_for_H_ang": {"Cu": 0.18}, "shortest_distance_to_its_periodic_images_ang": 3.74}, "parts_of_the_energy_eV": {"straining_the_slab": 0.1, "straining_the_adsorbate": 0.22, "between_its_periodic_images_without_the_slab": -0.01, "joining_the_two_in_those_shapes": -1.45}, "rVV10's_term_within_the_whole_eV": -0.67, "bader_charges_e": {"net_on_the_adsorbate's_atoms": -0.05, "at_its_closest_bonds_before_and_after": {"adsorbate C (which had bonds to 2 C and 1 H)": [-0.05, -0.12], "surface Cu": [-0.03, 0.12]}}, "dipole_of_the_free_adsorbate_debye": 0.82, "work_function_clean_and_covered_eV": [4.93, 3.66], "d_band_centre_of_the_clean_site_from_the_fermi_level_eV": {"Cu": -2.6}, "other_relaxed_structures": [{"binding": "4 of its C are each bonded to 1 Cu of the surface.", "closest_bonds": ["adsorbate C (which had bonds to 2 C and 1 H) to surface Cu, 2.19 Å", "adsorbate C (which had bonds to 2 C and 1 H) to surface Cu, 2.27 Å"], "energy_from_the_same_zero_eV": -1.03}], "structure": {"about": "In Å, from the slab's nearest atom, with z along the outward normal.", "cell_ang": [[10.07, 0.0, 0.0], [-5.035, 8.721, 0.0], [0.0, 0.0, 27.0]], "adsorbate": ["C 4.66 0.84 3.26", "C 3.44 1.70 2.96", "C 3.20 2.76 4.03", "C 2.21 0.90 2.67", "C 2.12 -0.44 2.38", "C 0.73 -0.79 2.13", "C -0.05 0.35 2.19", "C 0.83 1.48 2.66", "H 5.54 1.48 3.39", "H 4.87 0.15 2.45", "H 4.51 0.27 4.18", "H 3.66 2.27 2.02", "H 2.39 3.44 3.75", "H 4.10 3.36 4.17", "H 2.94 2.30 4.99", "H 2.93 -1.16 2.42", "H 0.36 -1.81 2.12", "H -1.12 0.35 2.35", "H 0.54 1.74 3.69", "H 0.75 2.43 2.10"], "nearest_atoms_of_the_slab": ["Cu 0.00 0.00 0.00", "Cu 3.79 2.19 -0.20", "Cu 1.27 2.22 -0.23", "Cu 1.27 -2.21 -0.20", "Cu 2.56 -0.01 -0.12", "Cu 5.06 -0.01 -0.19", "Cu -1.28 -2.21 -0.21", "Cu -2.53 -0.01 -0.19", "Cu 3.80 -2.20 -0.19", "Cu -1.26 2.19 -0.19", "Cu 0.00 4.37 -0.18", "Cu 2.53 4.37 -0.18", "Cu 5.04 4.35 -0.18", "Cu 6.30 2.18 -0.18", "Cu 6.30 -2.19 -0.17"]}}, "as_the_other_functionals_relaxed_it": {"rev-vdW-DF2": {"lattice_longer_by_percent": 1.3, "binding": "1 of its C is bonded to 1 Cu of the surface.", "bond_from_its_C_to_Cu_ang": 2.32}, "vdW-DF2": {"lattice_longer_by_percent": 5.4, "binding": "No atom of it is within bonding distance of the surface, and it has no ordinary hydrogen bond.", "distance_from_its_H_to_Cu_ang": 2.62}}, "orbital_levels_from_the_vacuum_eV": {"about": "An empty level within 1.2 eV of the vacuum is left out.", "r²SCAN+rVV10": {"free_adsorbate": {"highest_filled": -5.16}}}, "runs_below": "They are those on the slab with its adsorbate, and any that ran out of memory. The references' had like inputs, and are left out with their warnings. The first steps were stopped after six on purpose, which the DFT code can call a failure.", "run_times": ["relaxations with a learned potential, and not DFT (84 atoms): 34 s on one shared H100.", "search for poses with the learned potential PET-MAD-S 1.6.0 and D3 (84 atoms): 1,384 s on 16 vCPUs (AMD EPYC).", "r²SCAN+rVV10 first steps from several poses in the DFT code, 2 runs (84 atoms): 327 to 843 s each on 8 vCPUs (AMD EPYC).", "r²SCAN+rVV10 relaxation, 2 runs (84 atoms): 716 to 934 s each on 8 vCPUs (AMD EPYC, Intel Xeon).", "r²SCAN+rVV10 single point, 2 runs (84 atoms): 400 to 742 s each on 16 vCPUs (AMD EPYC).", "rev-vdW-DF2 relaxation (84 atoms): 820 s on 8 vCPUs (AMD EPYC).", "rev-vdW-DF2 single point (84 atoms): 102 s on 16 vCPUs (AMD EPYC).", "vdW-DF2 relaxation (84 atoms): 676 s on 8 vCPUs (AMD EPYC).", "vdW-DF2 single point (84 atoms): 117 s on 16 vCPUs (Intel Xeon)."]}